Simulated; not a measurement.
{"formula": "Ca4PtAu", "space_group": "P4/mmm", "property": "orbital make-up of the electronic states", "method": {"name": "r²SCAN, with Löwdin's projections of the states", "program": "our DFT code", "known_error": "In our tests on 61 crystals, our DFT code and VASP agreed within 0.05 eV on a centre and 1 point on a share nine times in ten, but another choice of orbitals often changes a share by 10 to 60% of itself, and typically moves a centre by 0.1 eV, or by 0.3 for an early metal's d and 0.7 for a metal's p."}, "notes": ["Our DFT code projects the states on free atoms' orbitals, made orthogonal by Löwdin's method, and our own script averages over energy, so counts and shares are approximate.", "A shell's centre is the mean energy of the middle 80% of its filled states, over all its element's atoms, and its marks are the means around their 10% and 90% points. Its count includes its share of the bonds, so a formally empty shell has one too.", "Energies are from the Fermi level, and states are counted down to −12 eV. A shell may have gaps between its marks, so its centre is a mean and needn't be a level. Weight in a distant band can pull a mark far out, and the centre too.", "Densities of states are of both spins, and are converged to about 5%, except beside narrow peaks and in dips. Those at the Fermi level are averaged over about 0.1 eV, so beside a steep edge they take in its tail.", "The empty d shell of Ca is projected on for the shares, and not for the counts.", "The d shell of Ca is wide enough to take in part of the neighbours' states, so its weight at the Fermi level can be too high.", "These states are calculated without spin–orbit coupling, which would split Au 5d and Pt 5d."], "caution": "Some of these results are doubtful; see the notes after them.", "values": {"filled_shells": {"Pt 5d": {"electrons_per_atom": 9.6, "centre_eV": -3.22, "lower_mark_eV": -3.3, "upper_mark_eV": -3.1}, "Au 5d": {"electrons_per_atom": 9.9, "centre_eV": -5.1, "lower_mark_eV": -5.2, "upper_mark_eV": -5.0}}, "states_at_the_fermi_level_per_eV_per_atom": 0.41, "mean_states_per_eV_per_atom_in_ranges_from_the_fermi_level": {"−1.5 to 0 eV": 0.48, "−0.3 to 0 eV": 0.39, "0 to 0.3 eV": 0.5, "0 to 1.5 eV": 0.82}, "shares_at_the_fermi_level_percent": {"Ca 3d": 44, "Pt 5d": 2, "Au 5d": 1, "the rest": 52}, "states_at_the_fermi_level_per_eV_per_atom_of_its_element": {"Ca 3d": 0.27, "Pt 5d": 0.056, "Au 5d": 0.021}}, "structure": {"cell": {"a": 4.984, "c": 7.089}, "sites": [["Ca", "4i", 0, 0.5, 0.2423], ["Pt", "1a", 0, 0, 0], ["Au", "1d", 0.5, 0.5, 0.5]], "relaxed_in": "r²SCAN", "starting_structure": "a calculated one from the Alexandria database"}, "ground_state": {"method": "r²SCAN", "program": "our DFT code", "energy_above_hull_meV_per_atom": 46, "magnetic_order": "none"}, "notes_on_the_results": {"notes": ["Within 1.5 eV of the Fermi level the density of states, per eV and atom and averaged over about 0.1 eV, is highest (1.48) at +0.80 eV. It stays above half of that from +0.28 to +1.03 eV. Within 1.5 eV of the Fermi level it is lowest (0.11) at +1.25 eV.", "The rest of the states lies in shells that aren't named, such as most elements' outer s, or in no orbital, as between the atoms. At the Fermi level it is so large that the named shells are a poor description. Most metals' empty p shells aren't projected on, so their neighbours' counts and shares take in part of that weight."]}, "run_times": {"this_property": ["Our DFT code, r²SCAN single point with density of states, 2 runs (6 atoms, 245 k-points, 1,690-point k-mesh for the density of states): 28 to 34 s each on 4 vCPUs (AMD EPYC).", "Of these, the runs added for the analysis of the shells (methods run: r²SCAN) used 2.3 vCPU-minutes.", "Of these, the runs added for the analysis of the Fermi level (methods run: r²SCAN) used 1.9 vCPU-minutes.", "A calculation may also rest on runs that weren't added for it."]}}